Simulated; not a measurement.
{"formula": "VTeO4", "space_group": "P2_1/c", "property": "band gap and magnetic moments under pressure", "method": {"name": "r²SCAN+U+rVV10 (U = 1 eV on V), from cells of slightly less and more volume with the shape and atoms relaxed, at 0 K", "program": "dft", "known_error": "In our tests of r²SCAN on nine mostly stiff crystals without moments, the gap's dE/d ln V was on average 1.0 eV from the measured one and its dE/dP 7 meV per GPa, though a soft crystal's error per GPa can be many times that, and those tests say nothing of a magnet's slopes."}, "notes": ["Its molecules, chains or layers are only weakly bound to one another, so the modulus, and any slope per GPa, is rough.", "The slopes leave out spin–orbit coupling, which can change them.", "The remaining notes are on the crystal's structure and ground state.", "A real form can lie above another if it is made at high pressure or temperature. DFT can also misrank two forms, as r²SCAN puts rutile above anatase, and hcp Co above bcc.", "r²SCAN+U+rVV10 can choose the wrong magnetic order, or give one to a crystal that really has none.", "A U can give moments to a compound with one d electron that really has none, as it does the metal SrVO₃, and VO₂, whose ions really pair."], "caution": "The crystal's structure or ground state is in some doubt; see the notes after the results.", "structure": {"cell": {"a": 4.27, "b": 13.406, "c": 5.423, "beta": 91.14}, "sites": [["V", "4e", 0.1684, 0.1597, 0.1642], ["Te", "4e", 0.4538, 0.6096, 0.8558], ["O", "4e", 0.2118, 0.6638, 0.3266], ["O", "4e", 0.2465, 0.0797, 0.8762], ["O", "4e", 0.2939, 0.2223, 0.4835], ["O", "4e", 0.3169, 0.0466, 0.3704]], "relaxed_in": "r²SCAN+U+rVV10 (U = 1 eV on V)", "starting_structure": "a measured one from the Crystallography Open Database"}, "values": {"gap_slope_with_pressure_meV_per_GPa": null, "gap_slope_with_log_volume_eV": null, "least_direct_gap_slope_with_log_volume_eV": 2.86, "log_moment_slope_with_log_volume": 0.14, "hydrostatic_bulk_modulus_GPa": 37.5}, "ground_state": {"method": "r²SCAN+U+rVV10", "program": "dft", "energy_above_hull_meV_per_atom": 15, "band_gap_eV": 2.0, "band_gap_with_spin_orbit_eV": 1.99, "magnetic_order": "ferromagnetic", "kind_of_order_is_decided_in_this_method": false}, "notes_on_the_results": {"notes": ["With 2% less and more volume (steps of 0.02 in ln V), and the shape and atoms relaxed, in the same magnetic order, the pressure changes by +0.80 and −0.70 GPa, which is a bulk modulus of 37.5 GPa. Each 1% of volume changes a by 0.97%, b by 0.09% and c by −0.05%, and the angles too.", "The r²SCAN+U+rVV10 gap changes by −62 meV when squeezed and by +30 meV when stretched. Those make no single slope, as the bottom of the conduction bands moves to another k-point when stretched. The squeezed side alone gives a dE/d ln V of 3.12 eV and the stretched side 1.48, and neither counts as a result.", "The least direct gap changes by −61 meV when squeezed and by +53 meV when stretched, so its dE/d ln V is 2.86 eV and its dE/dP is −76.3 meV per GPa.", "The integral of the spin density's size, which is 0.22 μB per atom, changes by −0.29% when squeezed and by +0.29% when stretched, so d ln m/d ln V is 0.14. The net moment doesn't change.", "The remaining notes are on the crystal's structure and ground state.", "The crystal lies 15 meV per atom above another structure of this formula, one from the Materials Project in space group P2_1/c too but with its atoms arranged differently.", "The magnetic order is undecided, since the lowest states are too close to rank with confidence.", "The gap depends on the order: in r²SCAN+U+rVV10 and on the same k-points, another state, with opposed spins and no net moment, has a gap that is 0.13 eV wider."]}, "run_times": {"this_property": ["r²SCAN+U+rVV10 relaxation in a fixed cell, 7 runs (24 atoms, 120 k-points, spin-polarised): from 27 s (1 step) to 93 s (7 steps) on 16 vCPUs (AMD EPYC), summing to 8.1 min.", "r²SCAN+U+rVV10 single point with band energies, 3 runs (24 atoms, 120 k-points, spin-polarised): from 27 s to 35 s (both of those: bands at 46 k-points) on 16 vCPUs (AMD EPYC), summing to 90 s.", "Together these used 2.6 vCPU-hours."]}}